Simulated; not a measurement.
{"formula": "SrCd2Sb2", "space_group": "P-3m1", "property": "cell", "units": {"volume": "Å³ per atom", "a": "Å", "c": "Å"}, "notes": ["The measured volume is a single paper's, mostly at room temperature, and other papers' can differ from it by 1 or 2%.", "A calculated cell leaves out zero-point and thermal expansion, unless its method names them.", "The starting structure is a measured one from the Crystallography Open Database, with 5 atoms in the primitive cell.", "A method without structure_from relaxed the crystal itself. Its time sums all of its runs on this crystal, with any search of magnetic orders. A method with structure_from starts from that ground state, whose runs its time leaves out, and so does one with relaxed_again_from, which then relaxes the crystal by its own method. Runs on elements and free atoms, which many crystals share, are mostly left out too. Machines differ, so like runs' times can differ severalfold. K-points are counted before symmetry."], "calculated": {"the local density approximation": [{"method": "LDA", "program": "our DFT code", "values": {"volume": 28.48, "a": 4.645, "c": 7.622}, "vCPU_hours": 0.25, "longest_run": "Our DFT code, LDA single point with band energies (5 atoms, 375 k-points, bands at 668 k-points): 35 s on 16 vCPUs (Intel Xeon)"}], "GGAs": [{"method": "AM05", "program": "VASP 6.6.1", "values": {"volume": 29.87, "a": 4.718, "c": 7.749}}, {"method": "BLYP", "program": "our DFT code", "values": {"volume": 33.58, "a": 4.893, "c": 8.099}, "vCPU_hours": 0.15, "longest_run": "Our DFT code, BLYP single point with band energies (5 atoms, 320 k-points, bands at 161 k-points): 20 s on 4 vCPUs (Intel Xeon)"}, {"method": "PBE", "program": "VASP 6.6.1", "values": {"volume": 31.41, "a": 4.798, "c": 7.875}}, {"method": "PBE", "program": "our DFT code", "values": {"volume": 31.39, "a": 4.792, "c": 7.894}, "vCPU_hours": 0.15, "longest_run": "Our DFT code, PBE single point with band energies (5 atoms, 320 k-points, bands at 190 k-points): 25 s on 4 vCPUs (Intel Xeon)"}, {"method": "PBEsol", "program": "our DFT code", "values": {"volume": 29.61, "a": 4.701, "c": 7.734}, "vCPU_hours": 0.14, "longest_run": "Our DFT code, PBEsol single point with band energies (5 atoms, 375 k-points, bands at 190 k-points): 22 s on 4 vCPUs (Intel Xeon)"}, {"method": "PBEsol", "program": "VASP 6.6.1", "values": {"volume": 29.6, "a": 4.705, "c": 7.721}}, {"method": "revPBE", "program": "our DFT code", "values": {"volume": 32.41, "a": 4.839, "c": 7.993}, "vCPU_hours": 0.15, "longest_run": "Our DFT code, revPBE single point with band energies (5 atoms, 320 k-points, bands at 190 k-points): 21 s on 4 vCPUs (Intel Xeon)"}, {"method": "RPBE", "program": "our DFT code", "values": {"volume": 32.79, "a": 4.856, "c": 8.027}, "vCPU_hours": 0.14, "longest_run": "Our DFT code, RPBE single point with band energies (5 atoms, 320 k-points, bands at 161 k-points): 18 s on 4 vCPUs (Intel Xeon)"}], "GGAs with dispersion forces": [{"method": "BEEF-vdW", "program": "VASP 6.6.1", "values": {"volume": 32.3, "a": 4.842, "c": 7.954}}, {"method": "optB86b-vdW", "program": "VASP 6.6.1", "values": {"volume": 30.27, "a": 4.742, "c": 7.772}}, {"method": "optB88-vdW", "program": "VASP 6.6.1", "values": {"volume": 30.9, "a": 4.773, "c": 7.828}}, {"method": "PBE+D3", "program": "our DFT code", "values": {"volume": 29.78, "a": 4.716, "c": 7.731}, "vCPU_hours": 0.11, "longest_run": "Our DFT code, PBE+D3 single point with band energies (5 atoms, 375 k-points, bands at 191 k-points): 26 s on 4 vCPUs (Intel Xeon)"}, {"method": "rev-vdW-DF2", "program": "VASP 6.6.1", "values": {"volume": 30.46, "a": 4.751, "c": 7.791}}, {"method": "revPBE+D3", "program": "our DFT code", "values": {"volume": 29.3, "a": 4.693, "c": 7.68}, "vCPU_hours": 0.12, "longest_run": "Our DFT code, revPBE+D3 relaxation (5 atoms, 288 k-points, 5 steps): 15 s on 4 vCPUs (Intel Xeon)"}, {"method": "rVV10", "program": "VASP 6.6.1", "values": {"volume": 31.69, "a": 4.817, "c": 7.883}}, {"method": "vdW-DF-cx", "program": "VASP 6.6.1", "values": {"volume": 29.76, "a": 4.715, "c": 7.728}}, {"method": "vdW-DF2", "program": "VASP 6.6.1", "values": {"volume": 34.36, "a": 4.946, "c": 8.111}}, {"method": "vdW-DF3-opt2", "program": "VASP 6.6.1", "values": {"volume": 30.25, "a": 4.741, "c": 7.769}}], "meta-GGAs": [{"method": "LAK", "program": "VASP 6.6.1", "values": {"volume": 32.81, "a": 4.854, "c": 8.038}}, {"method": "MS2", "program": "VASP 6.6.1", "values": {"volume": 29.89, "a": 4.707, "c": 7.791}, "notes_on_the_results": {"notes": ["With the PAW file Sb_sv_GW, MS2's forces can be rough on this run's grid, so the atoms' positions and the cell may be slightly off, and with them the gap and its edges' k-points."]}}, {"method": "revTPSS", "program": "VASP 6.6.1", "values": {"volume": 30.13, "a": 4.727, "c": 7.787}}, {"method": "r²SCAN", "program": "our DFT code", "values": {"volume": 30.79, "a": 4.75, "c": 7.878}, "vCPU_hours": 0.11, "longest_run": "Our DFT code, r²SCAN single point with band energies (5 atoms, 196 k-points, bands at 125 k-points): 21 s on 4 vCPUs (Intel Xeon)"}, {"method": "r²SCAN", "program": "VASP 6.6.1", "values": {"volume": 30.78, "a": 4.749, "c": 7.88}}, {"method": "r²SCAN", "program": "ABINIT 10.8.3", "values": {"volume": 30.79, "a": 4.75, "c": 7.878}}, {"method": "r²SCAN+D3", "program": "our DFT code", "values": {"volume": 30.11, "a": 4.719, "c": 7.805}, "vCPU_hours": 0.1, "longest_run": "Our DFT code, r²SCAN+D3 single point with band energies (5 atoms, 196 k-points, bands at 117 k-points): 21 s on 4 vCPUs (Intel Xeon)"}, {"method": "r²SCAN+D4", "program": "our DFT code", "values": {"volume": 30.36, "a": 4.731, "c": 7.832}, "vCPU_hours": 0.11, "longest_run": "Our DFT code, r²SCAN+D4 single point with band energies (5 atoms, 196 k-points, bands at 125 k-points): 21 s on 4 vCPUs (Intel Xeon)"}, {"method": "r²SCAN+rVV10", "program": "our DFT code", "values": {"volume": 30.21, "a": 4.723, "c": 7.816}, "vCPU_hours": 0.1, "longest_run": "Our DFT code, r²SCAN+rVV10 single point (5 atoms, 288 k-points): 13 s on 4 vCPUs (AMD EPYC)"}, {"method": "r²SCAN-L", "program": "VASP 6.6.1", "values": {"volume": 31.01, "a": 4.77, "c": 7.87}}, {"method": "SCAN", "program": "VASP 6.6.1", "values": {"volume": 30.06, "a": 4.713, "c": 7.812}}], "hybrid functionals": [{"method": "B3LYP", "program": "our DFT code", "values": {"volume": 32.38, "a": 4.826, "c": 8.028}, "vCPU_hours": 1.5, "longest_run": "Our DFT code, B3LYP single point with band energies (5 atoms, 144 k-points, bands at 15 k-points): 88 s on 16 vCPUs (Intel Xeon)"}, {"method": "HSE06", "program": "our DFT code", "values": {"volume": 30.8, "a": 4.753, "c": 7.871}, "vCPU_hours": 0.25, "longest_run": "Our DFT code, HSE06 single point with band energies (5 atoms, 144 k-points, bands at 2 k-points): 15 s on 16 vCPUs (AMD EPYC)"}, {"method": "HSE06", "program": "VASP 6.6.1", "values": {"volume": 30.64, "a": 4.745, "c": 7.857}}, {"method": "HSE06+D3", "program": "our DFT code", "values": {"volume": 28.79, "a": 4.66, "c": 7.656}, "vCPU_hours": 0.29, "longest_run": "Our DFT code, r²SCAN+rVV10 single point with band energies (5 atoms, 196 k-points, bands at 118 k-points): 21 s on 4 vCPUs (Intel Xeon)"}, {"method": "HSEsol", "program": "our DFT code", "values": {"volume": 29.63, "a": 4.695, "c": 7.761}, "vCPU_hours": 1.2, "longest_run": "Our DFT code, HSEsol relaxation (5 atoms, 75 k-points, 5 steps): 3.4 min on 16 vCPUs (Intel Xeon)"}, {"method": "PBE0", "program": "our DFT code", "values": {"volume": 30.79, "a": 4.75, "c": 7.878}, "vCPU_hours": 0.48, "longest_run": "Our DFT code, PBE0 single point with band energies (5 atoms, 144 k-points, bands at 2 k-points): 33 s on 16 vCPUs (AMD EPYC)"}, {"method": "r²SCAN0", "program": "our DFT code", "values": {"volume": 30.51, "a": 4.731, "c": 7.868}, "vCPU_hours": 0.52, "longest_run": "Our DFT code, r²SCAN0 relaxation (5 atoms, 75 k-points, 4 steps): 50 s on 16 vCPUs (Intel Xeon)"}, {"method": "r²SCANh", "program": "our DFT code", "values": {"volume": 30.69, "a": 4.744, "c": 7.874}, "vCPU_hours": 0.41, "longest_run": "Our DFT code, r²SCANh single point with band energies (5 atoms, 144 k-points, bands at 2 k-points): 29 s on 16 vCPUs (Intel Xeon)"}]}, "without_a_value": [{"methods": ["OFR2 in VASP"], "why": "It gave no result. The electrons did not reach self-consistency."}]}